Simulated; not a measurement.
{"film": "amorphous TeO₂", "guest": "Be", "method": "Plane-wave PAW DFT in our DFT code, at Γ, in fixed periodic cells with one added atom of the guest. Many starts were proposed by a learned potential, and r²SCAN found every structure here, with a cutoff of 330 eV, coarse grids and a held total spin. Energies are single points at those structures, with a free spin and the program's search for lower electronic states, in r²SCAN, r²SCAN+rVV10 and PBEsol at 570 eV, and in HSE06 and DD-PBE0 at 510 eV. (The cutoffs are smooth, and the program's warnings quote their upper ends, 10% higher.) Another method may prefer another site, spin or path than r²SCAN's. DD-PBE0 is PBE0 with 1/ε∞ of exact exchange, here 0.22. A full shell with a wide gap was tested for a magnetic state only in r²SCAN. There is no spin–orbit coupling, and no thermal or zero-point term. A cell's highest filled and lowest empty Kohn–Sham levels are given where they lie at the guest, shifted for its images, which can put them outside the gap.", "cells": "The film is modelled by 6 periodic cells, with no surface, which were chosen from 8 for a low energy and a wide gap. First the learned potential PET-MAD-S 1.6 quenched them from the melt at a median rate of about 50 K/ps, with springs to keep hot anions from pairing. r²SCAN, in an earlier build of our DFT code, then aged each by keeping whichever of over 100 local disturbances lowered it, and r²SCAN+rVV10 relaxed it to zero stress. This record uses 2 of them.", "check_against_measurements": "We found no measured energy of solution or charge level to check these against. Ten ions' bonds in silica, two silicate glasses and As₂Se₃ were a mean of 3.7% from those in X-ray absorption, and mostly too long, which missed our mark of 3%. The measured ions have compensating charges nearby, which these lack, and six are in a glass of another composition.", "known_errors": "Cells scatter by a median 0.14 eV, and in 10 trials another seed's first search moved the stablest energy by a mean of 0.15 eV (each about 6% of a typical one), and at worst by 0.65 eV. In cells four times as large, 9 energies at charge +1 moved by a mean of 0.02 eV (about 1%), 16 at +2 by 0.10 eV (2%), and 10 at higher charges by 0.25 eV (5%), and at worst by 0.53 eV. About a tenth of charged sites have a potential that is centred away from the guest, and can be further off. VASP's r²SCAN, at the same structures, differed from 21 energies of solution by a mean of 0.04 eV (1.5%). A search twice as hard found a site over 0.1 eV lower for 16 of 81 charges, and ended that much higher for 3. Real films have rarer and deeper sites, and other defects, than a few small cells do, and their density may differ.", "film_alone": {"atoms_in_a_cell": {"O": 68, "Te": 34}, "density_g_per_cm3": 5.61, "r²SCAN_permittivity_at_Γ_as_a_median_of_three_cells": {"static": 24.56, "optical": 4.49}, "gap_at_Γ_eV": {"r²SCAN": 3.12, "r²SCAN+rVV10": 3.09, "PBEsol": 2.74, "HSE06": 3.91, "DD-PBE0": 4.42}}, "definitions": "An energy of solution is that of moving one atom from its own crystal (hcp Be, relaxed in each semilocal method on a dense mesh), or from the vacuum, to the lowest site found in a cell. Any electrons go to or from the middle of that method's gap. A real contact sets another Fermi level, and each eV higher adds the charge × 1 eV, so a negative energy needn't mean that the metal dissolves. A charge is the whole cell's, and needn't be the guest's oxidation state. Its images are corrected by Kumagai and Oba's scheme. Charges from 0 to +2 were tried. A learned potential relaxed over 100 starts in a cell, in its voids and its bonds, and at each charge r²SCAN relaxed the lowest few and some others. In cell 1 r²SCAN also started from low sites found there for Ru, Ti and Cu. In cell 2 r²SCAN also started from low sites found there for W, Ti and Zn. The guest replaces no atom, so a slow reaction with the film could end lower. A charge has values only if r²SCAN leaves no loose electron, hole or spin in the film in at least half of the cells, though the film's own bonds may take up or give a pair of electrons. A level under 0 or over the gap lies in a band. Two of the film's atoms count as bonded up to 0.33 Å over their covalent radii's sum, unless both are Si, Ge, B or P and they share two or more N, O or C neighbours. A bond is listed as broken or made only if their distance also changes by over 0.5 Å, and a metal's contacts with metals, Si or Ge aren't listed.", "stablest_charge_at_mid-gap": {"r²SCAN": "+2", "r²SCAN+rVV10": "+2", "PBEsol": "+2", "HSE06": "+2", "DD-PBE0": "+2"}, "its_mean_energy_of_solution_eV": {"from_its_crystal": {"r²SCAN": -4.16, "r²SCAN+rVV10": -4.24, "PBEsol": -4.04}, "from_the_free_atom": {"r²SCAN": -7.96, "r²SCAN+rVV10": -8.13, "PBEsol": -8.02, "HSE06": -8.05, "DD-PBE0": -7.98}}, "mean_charge_levels_over_the_valence_edge_eV": {"r²SCAN": {"+2/0": 1.87}, "r²SCAN+rVV10": {"+2/0": 1.86}, "PBEsol": {"+2/0": 1.68}, "HSE06": {"+2/0": 2.4}, "DD-PBE0": {"+2/0": 2.64}}, "methods_agree_on": {"the_stablest_charge": true, "the_sign_from_its_crystal": true, "the_sign_from_the_free_atom": true}, "by_charge": {"0": {"mean_from_its_crystal_eV": {"r²SCAN": -3.55, "r²SCAN+rVV10": -3.63, "PBEsol": -3.41}, "mean_from_the_free_atom_eV": {"r²SCAN": -7.34, "r²SCAN+rVV10": -7.51, "PBEsol": -7.39, "HSE06": -7.15, "DD-PBE0": -7.12}, "r²SCAN_lowest_sites": {"cell 1": {"from_its_crystal_eV": -4.09, "film's_bonds_changed": {"broken": {"Te–O": 24}, "made": {"Te–O": 25}}, "neighbours_Å": "O 1.60, O 1.64, O 1.64, O 1.65", "guest's_Bader_charge_e": 1.76, "cell's_moment_μB": 0, "atoms_within_3.6_Å_of_the_guest_xyz": "O 0.11 -1.11 -1.14; O 0.61 -0.61 1.40; O -1.44 0.78 0.14; O 1.18 1.10 -0.33; Te 2.89 0.27 -0.10; Te -1.38 -2.18 -1.35; O -2.15 -1.44 1.46; Te 1.19 2.07 2.02; Te -2.82 0.28 1.36; Te -0.23 -1.07 3.00; O -1.31 0.56 3.08; O -1.87 -0.88 -2.89; O -0.55 -3.55 -0.09"}, "cell 2": {"from_its_crystal_eV": -3.0, "film's_bonds_changed": {"broken": {"Te–O": 4}, "made": {"Te–O": 2}}, "neighbours_Å": "O 1.60, O 1.60, O 1.65, O 1.70", "guest's_Bader_charge_e": 1.77, "cell's_moment_μB": 0, "atoms_within_3.6_Å_of_the_guest_xyz": "O 0.57 0.29 -1.46; O -0.76 -1.41 0.09; O -0.92 1.29 0.43; O 1.12 -0.14 1.27; Te -0.43 1.16 2.68; Te -2.68 1.15 -0.45; Te 2.66 0.89 1.63; Te 0.38 1.65 -2.77; Te -0.68 -3.20 -0.36; Te 2.56 -1.13 -1.74; O 1.03 2.26 2.23; O -1.10 2.61 -1.95; O 2.84 1.95 0.08; O 0.88 -3.14 -1.45"}}}, "+2": {"mean_from_its_crystal_eV": {"r²SCAN": -4.16, "r²SCAN+rVV10": -4.24, "PBEsol": -4.04}, "mean_from_the_free_atom_eV": {"r²SCAN": -7.96, "r²SCAN+rVV10": -8.13, "PBEsol": -8.02, "HSE06": -8.05, "DD-PBE0": -7.98}, "r²SCAN_lowest_sites": {"cell 1": {"from_its_crystal_eV": -4.53, "charge_correction_in_that_eV": 0.12, "film's_bonds_changed": {"broken": {"Te–O": 27}, "made": {"Te–O": 28}}, "neighbours_Å": "O 1.59, O 1.64, O 1.64, O 1.65", "guest's_Bader_charge_e": 1.76, "cell's_moment_μB": 0, "atoms_within_3.6_Å_of_the_guest_xyz": "O 0.14 -1.08 -1.17; O 0.59 -0.62 1.39; O -1.44 0.78 0.12; O 1.17 1.12 -0.32; Te 2.86 0.26 -0.15; Te -1.36 -2.13 -1.43; O -2.34 -1.42 1.36; Te 1.22 2.11 1.92; Te -2.81 0.43 1.35; Te -0.16 -1.02 3.06; O -1.35 0.58 2.98; O -1.82 -0.79 -2.89; O -0.51 -3.50 -0.18"}, "cell 2": {"from_its_crystal_eV": -3.79, "charge_correction_in_that_eV": 0.22, "film's_bonds_changed": {"broken": {"Te–O": 4}, "made": {"Te–O": 1}}, "neighbours_Å": "O 1.61, O 1.63, O 1.64, O 1.67", "guest's_Bader_charge_e": 1.76, "cell's_moment_μB": 0, "atoms_within_3.6_Å_of_the_guest_xyz": "O -0.10 1.49 -0.59; O 1.33 -0.86 -0.40; O -1.50 -0.64 -0.06; O 0.19 -0.01 1.66; Te 1.88 -1.51 1.31; Te -1.22 -1.16 2.25; Te -1.89 2.03 -0.77; O 0.35 -2.59 1.61; Te 2.50 1.94 0.04; Te -0.68 -0.23 -3.27; O -1.98 1.02 -2.53; O -1.50 -1.81 -2.52; Te -2.93 -1.58 -0.96; O -2.11 0.63 2.68"}}}}, "charges_with_no_value": {"+1": "In r²SCAN an electron lies in the film, away from the guest, in most or all of the cells."}, "run_times": ["the guest's starting places, by geometry alone, 2 runs: 6 to 8 s each on 4 vCPUs (AMD EPYC 9755).", "relaxations with a learned potential, and not DFT, 12 runs (103 atoms): 6 to 20 s each on one shared H100.", "relaxations at each charge, in r²SCAN at the searches' cutoff, in our DFT code, 2 runs (103 atoms): 52 to 55 s each on one H100.", "relaxations at each charge, in r²SCAN at the searches' cutoff, in our DFT code, 5 runs (103 atoms): 390 to 645 s each on 4 vCPUs (AMD EPYC 9755).", "relaxations of the film with the guest taken out, in r²SCAN at the searches' cutoff, in our DFT code, 4 runs (102 atoms): 293 to 617 s each on 4 vCPUs (AMD EPYC 9755).", "single points in r²SCAN, with the search for lower states, in our DFT code, 4 runs (102 atoms): 73 to 180 s each on 8 vCPUs (AMD EPYC 9755).", "single points in r²SCAN, then r²SCAN+rVV10, then PBEsol, with the search for lower states, in our DFT code, 6 runs (102 to 103 atoms): 82 to 125 s each on 8 vCPUs (AMD EPYC, AMD EPYC 9755).", "single points in HSE06, then DD-PBE0, with the search for lower states, in our DFT code, 2 runs (102 atoms): 13 to 18 s each on one H200.", "single points in HSE06, then DD-PBE0, with the search for lower states, in our DFT code, 4 runs (103 atoms): 15 to 20 s each on one H100.", "the free atom in r²SCAN, in our DFT code (1 atoms): 161 s on 8 vCPUs (AMD EPYC).", "the free atom in r²SCAN+rVV10, in our DFT code (1 atoms): 165 s on 8 vCPUs (AMD EPYC).", "the free atom in PBEsol, in our DFT code (1 atoms): 28 s on 8 vCPUs (AMD EPYC).", "the free atom in HSE06, in our DFT code (1 atoms): 61 s on 8 vCPUs (AMD EPYC).", "the free atom in DD-PBE0, in our DFT code (1 atoms): 47 s on 8 vCPUs (AMD EPYC 9755).", "the guest's own crystal, relaxed in r²SCAN, in our DFT code (2 atoms): 19 s on 8 vCPUs (AMD EPYC).", "the guest's own crystal, relaxed in r²SCAN+rVV10, in our DFT code (2 atoms): 23 s on 8 vCPUs (AMD EPYC).", "the guest's own crystal, relaxed in PBEsol, in our DFT code (2 atoms): 16 s on 8 vCPUs (AMD EPYC)."]}